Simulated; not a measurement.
{"formula": "AuHfN", "space_group": "R-3m", "property": "Bader charges", "method": {"name": "r²SCAN, with Bader's analysis of the density", "program": "our DFT code", "known_error": "In our tests on over 100 crystals, our DFT code's and VASP's mean charges of an element differed by 0.01 e in the median, and by about 0.3 e at most, in perchlorates, where our DFT code's match a calculation with all the electrons."}, "notes": ["A Bader charge is not an oxidation state: in a salt it's usually smaller, and in an alloy it also counts how the atoms share the space.", "Our own script averages the atoms' charges, and gives any maximum of the density on a bond between two like atoms of a non-metal or metalloid to those atoms.", "Electrons between the atoms, as in an electride, count as an atom's unless the density has a maximum there.", "The values leave out spin–orbit coupling."], "caution": "The crystal's structure or ground state is in some doubt; see the notes after the results.", "values": {"mean_charges_e": {"Au": -0.59, "Hf": 2.32, "N": -1.73}, "mean_basin_volumes_Å3": {"Au": 24.6, "Hf": 11.4, "N": 13.0}}, "structure": {"cell": {"a": 3.543, "c": 27.036}, "sites": [["Au", "6c", 0, 0, 0.129], ["Hf", "6c", 0, 0, 0.2846], ["N", "6c", 0, 0, 0.366]], "relaxed_in": "r²SCAN", "starting_structure": "a calculated one from the Alexandria database"}, "ground_state": {"method": "r²SCAN", "program": "our DFT code", "energy_above_hull_meV_per_atom": 57, "magnetic_order": "none"}, "notes_on_the_results": {"notes": ["The remaining notes are on the crystal's structure and ground state.", "The ground state's bands, in r²SCAN, touch or overlap only slightly, and that functional can close a real gap."]}, "run_times": {"this_property": ["Our DFT code, r²SCAN single point with Bader charges (6 atoms, 432 k-points): 13 s on 4 vCPUs (Intel Xeon)."]}}